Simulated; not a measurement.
{"formula": "Fe2B", "space_group": "I4/mcm", "property": "phonon-limited electrical resistivity", "method": {"name": "Harmonic phonons and their coupling to each spin's electrons by linear response in PBEsol, without spin–orbit coupling, and then the Boltzmann equation with the spins held in the ground state's order, whose result our own script scales to the converged plasma energies", "program": "dft", "known_error": "It leaves out magnons and disorder of the spins, and in our tests it gave 0.24 to 0.79 times the measured resistivities of seven magnets that are ordered at 300 K, and Fe's current a polarisation of 21%, against 77% measured in a film (arXiv:2412.20531)."}, "notes": ["The mesh of phonons stands for a supercell 12 Å wide.", "The resistivity that is given without an axis is the inverse of the conductivity's mean over directions, any mean free path is a mean too, and each plasma energy a root mean square.", "Magnons and disorder of the spins are left out. They add to the resistivity and mix the two spins' currents, the more so the nearer the ordering temperature is, which isn't calculated here.", "A magnet's phonons are interpolated plainly, with no correction from the mesh for the Fermi surface, which can put λ a fifth or more off.", "These numbers are for spins that are held in order, which can itself make directions differ. If the real crystal orders only below 300 K, or not at all, then at 300 K its current isn't polarised, and any disordered moments may scatter more than the phonons do.", "It's in PBEsol since the DFT code's linear response in r²SCAN doesn't take magnets.", "The remaining notes are on the crystal's structure and ground state.", "r²SCAN can give a metal moments that are too large, or that the real one lacks, and can choose the wrong order."], "caution": "Some of these results are doubtful; see the notes after them.", "values": {"resistivity_300K_microohm_cm": 17, "resistivity_by_axis_300K_microohm_cm": {"a": 24, "c": 10}, "current_weighted_mean_free_path_300K_nm": 6.5, "currents_spin_polarisation_towards_the_majority_percent": 48, "largest_size_of_that_polarisation_along_any_direction_percent": 54, "carriers_by_spin": {"majority": {"plasma_energy_eV": 3.2, "states_at_fermi_level_per_eV_per_atom": 0.35, "electron_phonon_coupling_lambda": 0.22, "transport_electron_phonon_coupling": 0.23}, "minority": {"plasma_energy_eV": 3.3, "states_at_fermi_level_per_eV_per_atom": 0.49, "electron_phonon_coupling_lambda": 0.66, "transport_electron_phonon_coupling": 0.7}}}, "measured": ["The measured Curie temperature is 1015 K (quoted by Lamichhane et al., arXiv:2007.15113, 2020).", "Measured: resistivity 38 μΩ cm (293 K)."], "structure": {"cell": {"a": 5.095, "c": 4.231}, "sites": [["Fe", "8h", 0.1676, 0.6676, 0], ["B", "4a", 0, 0, 0.25]], "relaxed_in": "r²SCAN", "starting_structure": "a measured one from the Crystallography Open Database"}, "ground_state": {"method": "r²SCAN", "program": "dft", "energy_above_hull_meV_per_atom": 0, "magnetic_order": "ferromagnetic"}, "notes_on_the_results": {"notes": ["The values aren't for the structure given, but for the one to which it relaxes again in PBEsol, where its volume is 6.0% smaller. The moments within its atoms' spheres are 33% smaller than the ground state's, and its net moment is 3.25 μB per formula unit, against the ground state's 4.64.", "The current is shared between the spins by Ziman's formula, as if only phonons scattered, and no collision flipped a spin. Its polarisation is then +48% in the mean over directions, and runs from +43% to +54% with the direction.", "Any mean free path isn't scaled to the converged plasma energies, and its convergence wasn't checked. With an eighth of the points on the mesh for the Fermi surface, the resistivity differs by up to 3%. For any spin that carries much of the current, the full mesh's density of states is within 3% of the converged one. The phonons' own mesh wasn't refined. The phonons were calculated directly at none of the wavevectors that would double the primitive cell, so an instability there could be missed.", "The remaining notes are on the crystal's structure and ground state.", "Learned potentials relaxed some other structures of this formula and put them higher, and DFT didn't calculate them, so one may still be lower."]}, "run_times": {"this_property": ["PBEsol single point, 2 runs (6 atoms, spin-polarised): 7 s (192 k-points) and 20 s (12×12×12 k-mesh) on 4 vCPUs.", "PBEsol relaxation (6 atoms, 9×9×9 k-mesh, spin-polarised, 6 steps): 59 s on 4 vCPUs (AMD EPYC).", "PBEsol DFPT electron–phonon coupling with its ground state and Boltzmann resistivity (6 atoms, 9×9×9 k-mesh, 3×3×3 q-mesh, 20×20×20 fine k- and q-mesh, spin-polarised): 19 min on 60 vCPUs (Intel Xeon).", "Together these used 19 vCPU-hours."]}}